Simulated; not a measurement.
{"material": "amorphous Hf₀.₉Zr₀.₁O₂ on 4H-SiC", "family": "amorphous insulators on GaN and silicon carbide", "design": {"channel": "4H-SiC", "host": "Hf", "guest": "Zr", "share": 0.1, "nitrogen": 0}, "what": "one cell of amorphous Hf₀.₉Zr₀.₁O₂", "formula": "Hf30Zr3O66", "method": "Quenched from the melt with the learned potential PET-MAD, which also gave the vibrations, and relaxed with its cell in r²SCAN (our DFT code). The gap with vibrations is from one snapshot, so its difference from the gap at rest is noisy. A gap is at Γ. It passes over one filled level for every 20 anions, and up to as many empty ones that are spread over fewer than ten atoms. The optical permittivity is from r²SCAN in VASP.", "check_against_measurements": {"summary": "Barriers for holes were compared with 18 photoemission values from three groups, mostly of simple oxides on GaN. A change of insulator within one group's values was 0.63 eV off, against 1.03 eV for predicting no change, but among the metal oxides alone it was hardly better than predicting no change. Barriers for electrons failed the same check (1.6 eV off, no better than no change), and oxynitrides, the interface's own dipole and the other properties are unchecked.", "properties": {"barrier for holes": {"bar": "missed, with an error in a change of 0.63 eV, where 0.5 was allowed and predicting no change gives 1.03", "least_change_taken_as_resolved": "0.65 eV"}}, "failed": {"barrier for electrons": "an error in a change of 1.63 eV, against a bar of 0.50 and 1.60 for predicting no change"}}, "known_limit": "Against 12 measured cases on GaN and SiC, ten of this method's conduction edges were within about 0.8 eV, as often high as low. MgO's was about 3 eV too low, and that of an oxide of Al and Ti 1.5 eV too high. So a change in the barrier for electrons between insulators was no better than predicting none.", "caveats": ["By our own rule, a cell is partly crystallised if its cations' strongest Bragg peak is over half a perfect crystal's. Glassy ones have 0.15 to 0.4 of it, and some lie between.", "The hybrid's gaps of these glasses can miss those of real films by about 2 eV either way. Silica's is 9.9 eV against a measured 8.9 (Afanas'ev and Stesmans, 2000), and MgO's barriers on GaN are 2.3 eV for holes and 0.1 for electrons, against a measured 1.2 and 2.8 (Supardan and colleagues, 2019)."], "quench_ps": 13.8, "partly_crystallised": false, "density_g_cm3": 8.339, "optical_permittivity_zz": 3.982, "gap_ev": {"r2scan": 4.533, "hse06": 5.611, "dielectric_dependent_pbe0": 6.381, "dielectric_dependent_pbe0_with_vibrations": 6.204}, "cations": {"Hf": {"anions_around": 6.167, "median_bond_angstrom": 2.105}, "Zr": {"anions_around": 7.0, "median_bond_angstrom": 2.169}}, "largest_force_left_ev_angstrom": 0.026, "structure_from_learned_potential": {"lattice_angstrom": [[10.992, 0.0, 0.0], [0.0, 10.992, 0.0], [0.0, 0.0, 10.992]], "sites_fractional": [["O", 0.2066, 0.7015, 0.3886], ["Hf", 0.4472, 0.3799, 0.8611], ["Hf", 0.5396, 0.945, 0.5401], ["O", 0.9986, 0.6578, 0.6195], ["O", 0.0437, 0.1296, 0.8907], ["O", 0.185, 0.3234, 0.9209], ["O", 0.5948, 0.3368, 0.9865], ["Hf", 0.5385, 0.8453, 0.1839], ["O", 0.1129, 0.9096, 0.7941], ["O", 0.9092, 0.9136, 0.9936], ["Hf", 0.0975, 0.7995, 0.4885], ["O", 0.3916, 0.3026, 0.6946], ["O", 0.9261, 0.7005, 0.9192], ["O", 0.1769, 0.4291, 0.1668], ["O", 0.5227, 0.6633, 0.2386], ["Hf", 0.5585, 0.2779, 0.3791], ["O", 0.6141, 0.4264, 0.2902], ["O", 0.3637, 0.5368, 0.7344], ["Hf", 0.7785, 0.1295, 0.5679], ["O", 0.713, 0.6911, 0.8273], ["O", 0.1706, 0.1843, 0.5368], ["Hf", 0.7092, 0.4072, 0.6518], ["O", 0.9762, 0.207, 0.2506], ["O", 0.4307, 0.7796, 0.7965], ["Hf", 0.537, 0.1813, 0.0877], ["O", 0.5709, 0.4019, 0.5321], ["O", 0.0535, 0.5005, 0.8028], ["O", 0.7324, 0.9616, 0.5237], ["Hf", 0.0638, 0.0965, 0.3903], ["O", 0.411, 0.2081, 0.9411], ["Hf", 0.7607, 0.4066, 0.9975], ["Zr", 0.5485, 0.6627, 0.7165], ["O", 0.9492, 0.1727, 0.5219], ["O", 0.7107, 0.2365, 0.692], ["O", 0.8055, 0.3403, 0.1619], ["O", 0.8708, 0.056, 0.7309], ["O", 0.6054, 0.1461, 0.2578], ["Hf", 0.7717, 0.8625, 0.3658], ["O", 0.3443, 0.4848, 0.366], ["O", 0.739, 0.5807, 0.0638], ["O", 0.2446, 0.0925, 0.7335], ["Hf", 0.2724, 0.3198, 0.29], ["Hf", 0.2983, 0.9049, 0.7261], ["O", 0.0659, 0.9679, 0.55], ["O", 0.2176, 0.7593, 0.6361], ["Hf", 0.2282, 0.9463, 0.2032], ["Hf", 0.3783, 0.6611, 0.3633], ["O", 0.3611, 0.4817, 0.9782], ["Hf", 0.1887, 0.5999, 0.7193], ["Zr", 0.0516, 0.0834, 0.6918], ["O", 0.0969, 0.3615, 0.3705], ["Hf", 0.7929, 0.1619, 0.239], ["O", 0.4274, 0.2742, 0.2071], ["O", 0.8904, 0.4263, 0.5533], ["Hf", 0.3553, 0.1533, 0.5896], ["O", 0.3482, 0.9617, 0.5461], ["O", 0.7268, 0.1139, 0.0707], ["O", 0.7523, 0.5943, 0.6251], ["O", 0.5361, 0.1315, 0.5174], ["O", 0.7312, 0.8104, 0.183], ["Hf", 0.1856, 0.492, 0.9947], ["Hf", 0.0576, 0.3476, 0.5471], ["O", 0.8837, 0.5243, 0.3064], ["Hf", 0.7573, 0.779, 0.9857], ["O", 0.7413, 0.2333, 0.4149], ["Hf", 0.8825, 0.6099, 0.7674], ["O", 0.3733, 0.2839, 0.4526], ["Hf", 0.0013, 0.3232, 0.8743], ["Hf", 0.8672, 0.6011, 0.4764], ["O", 0.4429, 0.627, 0.5302], ["Hf", 0.2402, 0.1324, 0.9247], ["Hf", 0.5084, 0.9231, 0.8974], ["Hf", 0.6876, 0.5758, 0.2431], ["O", 0.583, 0.8933, 0.3603], ["O", 0.1474, 0.8288, 0.0992], ["O", 0.9861, 0.4367, 0.0322], ["O", 0.1947, 0.4655, 0.5859], ["Hf", 0.0684, 0.8178, 0.9434], ["O", 0.4956, 0.0001, 0.0761], ["O", 0.5852, 0.4722, 0.7733], ["Hf", 0.8373, 0.0638, 0.9168], ["O", 0.6964, 0.943, 0.8948], ["O", 0.7206, 0.6749, 0.3957], ["O", 0.5667, 0.7829, 0.0096], ["O", 0.0323, 0.2711, 0.7085], ["Hf", 0.3876, 0.449, 0.5593], ["O", 0.3255, 0.9598, 0.9063], ["O", 0.9278, 0.7705, 0.4238], ["O", 0.8654, 0.0123, 0.3186], ["O", 0.8267, 0.4449, 0.8189], ["O", 0.5939, 0.7929, 0.6127], ["O", 0.2207, 0.1392, 0.3067], ["O", 0.8451, 0.2497, 0.9312], ["Zr", 0.9833, 0.3927, 0.218], ["O", 0.2107, 0.0803, 0.0861], ["O", 0.179, 0.6633, 0.9021], ["O", 0.109, 0.926, 0.3355], ["O", 0.4824, 0.0013, 0.7246], ["O", 0.3677, 0.8389, 0.2527]]}, "structure_after_r2scan": {"lattice_angstrom": [[10.84, 0.2, 0.035], [0.2, 11.117, 0.375], [0.035, 0.375, 11.062]], "sites_fractional": [["O", 0.2066, 0.7342, 0.3827], ["Hf", 0.4479, 0.378, 0.8611], ["Hf", 0.543, 0.9526, 0.5132], ["O", 0.0042, 0.6601, 0.6248], ["O", 0.0384, 0.1188, 0.8959], ["O", 0.1722, 0.3022, 0.9491], ["O", 0.5915, 0.336, 0.986], ["Hf", 0.5366, 0.8451, 0.1731], ["O", 0.1106, 0.9064, 0.7965], ["O", 0.9056, 0.9041, 0.9907], ["Hf", 0.0962, 0.812, 0.4982], ["O", 0.3986, 0.3072, 0.7], ["O", 0.9246, 0.6964, 0.9136], ["O", 0.1651, 0.4375, 0.1692], ["O", 0.5221, 0.6643, 0.2398], ["Hf", 0.5656, 0.2843, 0.3771], ["O", 0.6196, 0.4344, 0.2911], ["O", 0.368, 0.539, 0.7294], ["Hf", 0.7763, 0.1263, 0.5689], ["O", 0.7108, 0.6972, 0.8195], ["O", 0.1822, 0.1957, 0.5473], ["Hf", 0.7167, 0.4093, 0.6529], ["O", 0.9751, 0.203, 0.2658], ["O", 0.4344, 0.7868, 0.7895], ["Hf", 0.5338, 0.1809, 0.0911], ["O", 0.5813, 0.4035, 0.5305], ["O", 0.0677, 0.4884, 0.813], ["O", 0.7412, 0.9662, 0.5], ["Hf", 0.0919, 0.1178, 0.3993], ["O", 0.4029, 0.2041, 0.9476], ["Hf", 0.7595, 0.4066, 0.9974], ["Zr", 0.5498, 0.6695, 0.7093], ["O", 0.9533, 0.1616, 0.5285], ["O", 0.7196, 0.2387, 0.6904], ["O", 0.8015, 0.3368, 0.1627], ["O", 0.8685, 0.0481, 0.7347], ["O", 0.6035, 0.1473, 0.264], ["Hf", 0.7728, 0.8604, 0.3536], ["O", 0.3409, 0.5008, 0.3719], ["O", 0.7366, 0.5785, 0.057], ["O", 0.2424, 0.0976, 0.7472], ["Hf", 0.2812, 0.3399, 0.2933], ["Hf", 0.2927, 0.9075, 0.723], ["O", 0.1032, 0.9729, 0.5659], ["O", 0.2248, 0.7613, 0.6354], ["Hf", 0.1926, 0.8914, 0.209], ["Hf", 0.3825, 0.6701, 0.3635], ["O", 0.3456, 0.4688, 0.9684], ["Hf", 0.1902, 0.5998, 0.7187], ["Zr", 0.0506, 0.0838, 0.6973], ["O", 0.0932, 0.3601, 0.376], ["Hf", 0.7918, 0.1564, 0.2359], ["O", 0.4354, 0.2941, 0.2092], ["O", 0.8947, 0.4296, 0.553], ["Hf", 0.3705, 0.1578, 0.6093], ["O", 0.3566, 0.9767, 0.5457], ["O", 0.7176, 0.1166, 0.069], ["O", 0.7547, 0.5999, 0.6217], ["O", 0.5539, 0.1351, 0.527], ["O", 0.7285, 0.7934, 0.1741], ["Hf", 0.1685, 0.4843, 0.9903], ["Hf", 0.0699, 0.3532, 0.5543], ["O", 0.8831, 0.5251, 0.3038], ["Hf", 0.7549, 0.7762, 0.9808], ["O", 0.7496, 0.2272, 0.4082], ["Hf", 0.8776, 0.6142, 0.7654], ["O", 0.3842, 0.2934, 0.4595], ["Hf", 0.9999, 0.3138, 0.8779], ["Hf", 0.8709, 0.6035, 0.4717], ["O", 0.4519, 0.6316, 0.5278], ["Hf", 0.2337, 0.1163, 0.9407], ["Hf", 0.503, 0.9295, 0.8932], ["Hf", 0.6943, 0.5812, 0.2385], ["O", 0.5789, 0.8941, 0.3467], ["O", 0.1206, 0.7755, 0.1113], ["O", 0.9734, 0.4276, 0.0312], ["O", 0.1975, 0.4718, 0.5863], ["Hf", 0.0648, 0.8052, 0.9435], ["O", 0.4974, 0.0025, 0.0693], ["O", 0.5886, 0.4744, 0.7698], ["Hf", 0.833, 0.0623, 0.9187], ["O", 0.6932, 0.9471, 0.8951], ["O", 0.7224, 0.6745, 0.3908], ["O", 0.5622, 0.7829, 0.005], ["O", 0.0244, 0.27, 0.7115], ["Hf", 0.398, 0.4529, 0.5602], ["O", 0.317, 0.9461, 0.9103], ["O", 0.93, 0.7734, 0.4257], ["O", 0.8518, 0.9896, 0.2642], ["O", 0.8315, 0.4477, 0.8179], ["O", 0.5925, 0.8065, 0.6046], ["O", 0.2356, 0.1695, 0.3069], ["O", 0.84, 0.2475, 0.9335], ["Zr", 0.9776, 0.3876, 0.2223], ["O", 0.193, 0.0333, 0.0969], ["O", 0.1762, 0.6592, 0.8942], ["O", 0.0947, 0.947, 0.3475], ["O", 0.4712, 0.02, 0.7289], ["O", 0.3643, 0.835, 0.2401]]}, "run_times": ["r²SCAN and HSE06 on the channel's crystal in our DFT code (8 atoms): 8 s on 16 vCPUs (Intel Xeon).", "melt, quench and vibrations of the glass with PET-MAD, 6 runs (99 atoms): 1,699 to 2,197 s each on 4 vCPUs (AMD EPYC).", "r²SCAN relaxation of the glass in our DFT code, 6 runs (99 atoms): 256 to 1,039 s each on 16 vCPUs (AMD EPYC, Intel Xeon).", "levels of the glass in our DFT code, once with HSE06 and twice with dielectric-dependent PBE0, 6 runs (99 atoms): 452 to 1,726 s each on 16 vCPUs (AMD EPYC, Intel Xeon).", "melt and quench of the insulator on the channel with PET-MAD, 10 runs (273 atoms): 716 to 1,701 s each on 16 vCPUs (AMD EPYC, Intel Xeon).", "r²SCAN relaxation of the stack in our DFT code, 10 runs (369 atoms): 267 to 666 s each on 16 vCPUs (AMD EPYC, Intel Xeon)."]}